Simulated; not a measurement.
{"formula": "Ca5Al2Bi", "space_group": "I4/mcm", "property": "orbital make-up of the electronic states", "method": {"name": "r²SCAN, with Löwdin's projections of the states", "program": "our DFT code", "known_error": "In our tests on 61 crystals, our DFT code and VASP agreed within 0.05 eV on a centre and 1 point on a share nine times in ten, but another choice of orbitals often changes a share by 10 to 60% of itself, and typically moves a centre by 0.1 eV, or by 0.3 for an early metal's d and 0.7 for a metal's p."}, "notes": ["Our DFT code projects the states on free atoms' orbitals, made orthogonal by Löwdin's method, and our own script averages over energy, so counts and shares are approximate.", "The values leave out spin–orbit coupling."], "caution": "Some of these results are doubtful; see the notes after them.", "structure": {"cell": {"a": 8.242, "c": 14.775}, "sites": [["Ca", "4c", 0, 0, 0], ["Ca", "16l", 0.174, 0.674, 0.1397], ["Al", "8h", 0.387, 0.887, 0], ["Bi", "4a", 0, 0, 0.25]], "relaxed_in": "r²SCAN", "starting_structure": "a calculated one from the Alexandria database"}, "values": {"filled_shells": null, "shares_at_the_fermi_level_percent": null}, "ground_state": {"method": "r²SCAN", "program": "our DFT code", "energy_above_hull_meV_per_atom": 26, "magnetic_order": "ferromagnetic", "kind_of_order_is_decided_in_this_method": false}, "notes_on_the_results": {"notes": ["A run for this analysis departs from the ground state's: a moment differs by 0.51 μB. So one of the two isn't converged, or they are in different states. For that reason its figures, which follow, don't count as the crystal's values. Filled states per atom, of the shells that this analysis covers, with their centre, and in brackets their mean energies around the 10% and the 90% mark: Al 3p, 3.3 electrons at −1.27 eV (−3.52 to −0.24); Bi 6s, 1.9 electrons at −10.87 eV (−10.92 to −9.76); Bi 6p, 4.8 electrons at −2.39 eV (−3.21 to −1.10). Energies are from the Fermi level, and states are counted down to −17 eV. A shell may have gaps between its marks, and a little weight in a distant band can pull either one far out.", "A run for this analysis departs from the ground state's: a moment differs by 0.51 μB. So one of the two isn't converged, or they are in different states. For that reason its figures, which follow, don't count as the crystal's values. States at the Fermi level, per eV and per atom of each element: Ca 3d 0.388, Al 3p 0.685, Bi 6s 0.017 and Bi 6p 0.149. So the states there are 46% Ca 3d, 32% Al 3p, 3% Bi 6p and 18% in other orbitals. The d shell of Ca is wide enough to take in part of its neighbours' states, so its share can be too high. All the states, of both spins, per eV and atom: 0.533 at the Fermi level. Below it they average 0.668 over 0.3 eV and 0.611 over 1.5 eV, and above it 0.646 and 0.681. Within 1.5 eV of the Fermi level, and averaged over about 0.1 eV, that density is highest (1.46) at the upper end of that range. It is lowest (0.26) at +0.70 eV.", "The remaining notes are on the crystal's structure and ground state.", "The magnetic order is undecided, since the lowest states are too close to rank with confidence. DFT often gives a metal weak moments that the real one lacks, so this one's may not be real."]}, "run_times": {"this_property": ["Our DFT code, r²SCAN single point with density of states, 4 runs (16 atoms, 9×9×9 k-mesh for the density of states, spin-polarised): from 89 s (5×5×5 k-mesh) to 2.5 min (8×8×8 k-mesh) on 16 vCPUs (AMD EPYC), summing to 7.7 min.", "Of these, the runs added for the analysis of the shells (methods run: r²SCAN) used 63 vCPU-minutes.", "Of these, the runs added for the analysis of the Fermi level (methods run: r²SCAN) used 61 vCPU-minutes.", "A calculation may also rest on runs that weren't added for it."]}}